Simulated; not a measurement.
{"formula": "LaCoIrSn2", "space_group": "P4/nmm", "property": "electric field gradients and quadrupole couplings", "method": {"name": "r²SCAN", "program": "dft", "known_error": "These runs use the DFT code's usual PAW data, as the ground state did."}, "notes": ["The gradients are for atoms at rest. Vzz is the tensor's principal value of largest size. A coupling is the size of eQVzz/h, for the isotope's tabulated quadrupole moment Q (Stone, IAEA, INDC(NDS)-0833, 2021). A site's number counts its element's sites in the structure's order.", "Spin–orbit coupling is left out, which can move the gradients at and beside Ir and Sn. In our tests it moved some heavy elements' by next to nothing, and Bi's in Bi₂Se₃ by over half.", "The gradients are those of the magnetic state, whose order, uneven filling of the orbitals or slight distortion can give a site a gradient or an asymmetry that the structure's symmetry forbids. Where it makes a site's atoms differ, the largest is given. An NQR line leaves out the hyperfine field of that order, which would split it.", "The remaining notes are on the crystal's structure and ground state.", "r²SCAN puts the magnetic metals Cr, Fe and Co too low in energy beside many of their compounds, so one that has been made can seem unstable, most of all where that element is among its competing phases.", "r²SCAN can give a metal moments that are too large, or that the real one lacks, and can choose the wrong order."], "caution": "Some of these results are doubtful; see the notes after them.", "structure": {"origin_choice": 2, "cell": {"a": 4.445, "c": 10.655}, "sites": [["La", "2c", 0.25, 0.25, 0.2515], ["Co", "2c", 0.25, 0.25, 0.629], ["Ir", "2a", 0.75, 0.25, 0], ["Sn", "2b", 0.75, 0.25, 0.5], ["Sn", "2c", 0.25, 0.25, 0.8649]], "relaxed_in": "r²SCAN", "starting_structure": "a calculated one from the Open Quantum Materials Database"}, "values": {"sites": {"La": {"Vzz_1e21_V_per_m2": 0.76, "asymmetry": 0.04, "isotope": "139La", "quadrupole_coupling_size_MHz": 3.79, "highest_NQR_line_MHz": 0.813}, "Co": {"Vzz_1e21_V_per_m2": -1.4, "asymmetry": 0.7, "isotope": "59Co", "quadrupole_coupling_size_MHz": 14.3, "highest_NQR_line_MHz": 2.9}, "Ir": {"Vzz_1e21_V_per_m2": 3.37, "asymmetry": 0.86, "Vzz_axis": "along c", "isotope": "191Ir", "quadrupole_coupling_size_MHz": 66.5, "highest_NQR_line_MHz": 37.1}, "Sn1": {"Vzz_1e21_V_per_m2": -16.0, "asymmetry": 0.0}, "Sn2": {"Vzz_1e21_V_per_m2": -8.08, "asymmetry": 0.03}}}, "ground_state": {"method": "r²SCAN", "program": "dft", "energy_above_hull_meV_per_atom": 148, "magnetic_order": "antiferromagnetic"}, "notes_on_the_results": {"notes": ["By Löwdin's projections in the DFT code, Ir's d orbitals hold 8.16 electrons, and dxy + dx²−y² − (dxz + dyz)/2 − dz² is −0.16, with z along the axis of Vzz. These counts move charge from anions to cations, so they compare only between sites with like neighbours, and to about 0.03 electron. A positive imbalance makes Vzz more positive, but uneven p orbitals, which aren't counted, often outweigh it.", "The gradient at Ir is less sure than the known error says.", "At La, Co, Sn1 and Sn2, a coarser mesh of k-points may change the gradient by up to a quarter, or by 0.04 × 10²¹ V/m² where it is small.", "Where the asymmetry is near 1, Vzz's sign and axis say little.", "The remaining notes are on the crystal's structure and ground state.", "In its magnetic order, a distortion strains the crystal by up to 0.4%, which is averaged out in the structure that is given."]}, "run_times": {"this_property": ["r²SCAN single point with electric field gradients (20 atoms, 420 k-points, spin-polarised): 3.9 min on 16 vCPUs (Intel Xeon).", "r²SCAN single point with electric field gradients on a coarser k-mesh as a check (20 atoms, 216 k-points, spin-polarised): 3.3 min on 16 vCPUs (Intel Xeon).", "r²SCAN single point (20 atoms, 216 k-points, spin-polarised): 68 s on 16 vCPUs (AMD EPYC).", "Together these used 2.2 vCPU-hours."]}}